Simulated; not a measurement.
{"formula": "Cs2WS4", "space_group": "Pnma", "property": "band gap", "method": {"name": "HSE06, without phonons or spin–orbit coupling, but for the values that name the coupling", "program": "dft", "known_error": "In our tests on 150 semiconductors to which it gave 1 to 4 eV, HSE06 missed the measured gap by 0.3 eV on average, and was up to about 1 eV too narrow in ionic ones."}, "notes": ["The change that spin–orbit coupling makes to the gap is from HSE06 made self-consistent with it."], "values": {"band_gap_eV": 3.0, "gap_type": "direct", "valence_top_at": "Γ", "conduction_bottom_at": "Γ", "least_direct_gap_eV": 3.0, "band_gap_with_spin_orbit_eV": 3.0, "least_direct_gap_with_spin_orbit_eV": 3.0}, "structure": {"cell": {"a": 10.023, "b": 7.22, "c": 12.746}, "sites": [["Cs", "4c", 0.0371, 0.25, 0.1687], ["Cs", "4c", 0.3409, 0.25, 0.8964], ["W", "4c", 0.2512, 0.25, 0.5784], ["S", "4c", 0.2085, 0.25, 0.4098], ["S", "4c", 0.4677, 0.25, 0.6066], ["S", "8d", 0.1618, 0.0034, 0.6492]], "relaxed_in": "r²SCAN+rVV10", "starting_structure": "a measured one from the Crystallography Open Database"}, "ground_state": {"method": "r²SCAN+rVV10", "program": "dft", "energy_above_hull_meV_per_atom": 0, "band_gap_eV": 2.4, "band_gap_with_spin_orbit_eV": 2.39, "magnetic_order": "none"}, "run_times": {"this_property": ["HSE06 single point with band energies (28 atoms, 8 k-points, bands at 4 k-points): 41 s on 32 vCPUs (AMD EPYC).", "HSE06 single point (28 atoms, 4 k-points): 21 s on 32 vCPUs (AMD EPYC).", "HSE06+SOC single point (28 atoms, 4 k-points): 57 s on 32 vCPUs (AMD EPYC).", "Together these used 63 vCPU-minutes."]}}